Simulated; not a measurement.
{"film": "amorphous GeO₂", "guest": "Li", "method": "Plane-wave PAW DFT in our DFT code, at Γ, in fixed periodic cells with one added atom of the guest. Many starts were proposed by a learned potential, and r²SCAN found every structure here, with a cutoff of 330 eV, coarse grids and a held total spin. Energies are single points at those structures, with a free spin and the program's search for lower electronic states, in r²SCAN, r²SCAN+rVV10 and PBEsol at 570 eV, and in HSE06 and DD-PBE0 at 510 eV. (The cutoffs are smooth, and the program's warnings quote their upper ends, 10% higher.) Another method may prefer another site, spin or path than r²SCAN's. DD-PBE0 is PBE0 with 1/ε∞ of exact exchange, here 0.4. A full shell with a wide gap was tested for a magnetic state only in r²SCAN. There is no spin–orbit coupling, and no thermal or zero-point term. A cell's highest filled and lowest empty Kohn–Sham levels are given where they lie at the guest, shifted for its images, which can put them outside the gap.", "cells": "The film is modelled by 6 periodic cells, with no surface, which were chosen from 11 for a low energy and a wide gap. First the learned potential PET-MAD-S 1.6 quenched them from the melt at a median rate of about 60 K/ps, with springs to keep hot anions from pairing. r²SCAN, in an earlier build of our DFT code, then aged each by keeping whichever of over 100 local disturbances lowered it, and r²SCAN+rVV10 relaxed it to zero stress. This record uses 2 of them.", "check_against_measurements": "We found no measured energy of solution or charge level to check these against. Ten ions' bonds in silica, two silicate glasses and As₂Se₃ were a mean of 3.7% from those in X-ray absorption, and mostly too long, which missed our mark of 3%. The measured ions have compensating charges nearby, which these lack, and six are in a glass of another composition.", "known_errors": "Cells scatter by a median 0.14 eV, and in 10 trials another seed's first search moved the stablest energy by a mean of 0.15 eV (each about 6% of a typical one), and at worst by 0.65 eV. In cells four times as large, 9 energies at charge +1 moved by a mean of 0.02 eV (about 1%), 16 at +2 by 0.10 eV (2%), and 10 at higher charges by 0.25 eV (5%), and at worst by 0.53 eV. About a tenth of charged sites have a potential that is centred away from the guest, and can be further off. VASP's r²SCAN, at the same structures, differed from 21 energies of solution by a mean of 0.04 eV (1.5%). A search twice as hard found a site over 0.1 eV lower for 16 of 81 charges, and ended that much higher for 3. Real films have rarer and deeper sites, and other defects, than a few small cells do, and their density may differ.", "film_alone": {"atoms_in_a_cell": {"Ge": 36, "O": 72}, "density_g_per_cm3": 3.45, "r²SCAN_permittivity_at_Γ_as_a_median_of_three_cells": {"static": 5.12, "optical": 2.5}, "gap_at_Γ_eV": {"r²SCAN": 4.08, "r²SCAN+rVV10": 4.04, "PBEsol": 3.39, "HSE06": 5.33, "DD-PBE0": 7.73}}, "definitions": "An energy of solution is that of moving one atom from its own crystal (bcc Li, relaxed in each semilocal method on a dense mesh), or from the vacuum, to the lowest site found in a cell. Any electrons go to or from the middle of that method's gap. A real contact sets another Fermi level, and each eV higher adds the charge × 1 eV, so a negative energy needn't mean that the metal dissolves. A charge is the whole cell's, and needn't be the guest's oxidation state. Its images are corrected by Kumagai and Oba's scheme. Charges from 0 to +1 were tried. A learned potential relaxed over 100 starts in a cell, in its voids and its bonds, and at each charge r²SCAN relaxed the lowest few and some others. The guest replaces no atom, so a slow reaction with the film could end lower. A charge has values only if r²SCAN leaves no loose electron, hole or spin in the film in at least half of the cells, though the film's own bonds may take up or give a pair of electrons. A level under 0 or over the gap lies in a band. Two of the film's atoms count as bonded up to 0.33 Å over their covalent radii's sum, unless both are Si, Ge, B or P and they share two or more N, O or C neighbours. A bond is listed as broken or made only if their distance also changes by over 0.5 Å, and a metal's contacts with metals, Si or Ge aren't listed.", "stablest_charge_at_mid-gap": {"r²SCAN": "+1", "r²SCAN+rVV10": "+1", "PBEsol": "+1", "HSE06": "+1", "DD-PBE0": "+1"}, "its_mean_energy_of_solution_eV": {"from_its_crystal": {"r²SCAN": -3.47, "r²SCAN+rVV10": -3.52, "PBEsol": -3.36}, "from_the_free_atom": {"r²SCAN": -5.04, "r²SCAN+rVV10": -5.14, "PBEsol": -5.04, "HSE06": -5.19, "DD-PBE0": -5.41}}, "references'_moments_μB": {"the_free_atom": 1.0}, "methods_agree_on": {"the_sign_from_its_crystal": true, "the_sign_from_the_free_atom": true}, "by_charge": {"+1": {"mean_from_its_crystal_eV": {"r²SCAN": -3.47, "r²SCAN+rVV10": -3.52, "PBEsol": -3.36}, "mean_from_the_free_atom_eV": {"r²SCAN": -5.04, "r²SCAN+rVV10": -5.14, "PBEsol": -5.04, "HSE06": -5.19, "DD-PBE0": -5.41}, "r²SCAN_lowest_sites": {"cell 1": {"from_its_crystal_eV": -3.53, "charge_correction_in_that_eV": 0.3, "film's_bonds_changed": "none", "neighbours_Å": "O 1.95, O 2.00, O 2.04, O 2.06", "guest's_Bader_charge_e": 0.92, "cell's_moment_μB": 0, "atoms_within_3.6_Å_of_the_guest_xyz": "O 1.92 -0.27 0.23; O -0.53 1.92 0.14; O -0.91 0.05 1.83; O 0.33 -1.60 -1.25; Ge 1.98 -1.81 -0.65; Ge -1.41 1.74 1.66; Ge 0.19 3.35 -0.65; Ge 3.30 0.71 0.67; O 0.89 2.71 -2.09; Ge -0.85 -0.82 3.38"}, "cell 2": {"from_its_crystal_eV": -3.4, "charge_correction_in_that_eV": 0.3, "film's_bonds_changed": "none", "neighbours_Å": "O 2.00, O 2.02, O 2.05, O 2.48", "guest's_Bader_charge_e": 0.93, "cell's_moment_μB": 0, "atoms_within_3.6_Å_of_the_guest_xyz": "O 0.67 -0.89 -1.66; O 0.02 1.84 -0.83; O -1.66 -0.67 1.00; O 2.45 -0.27 0.25; Ge 2.41 -1.02 -1.35; O 1.04 2.33 1.72; Ge 0.16 3.07 0.43; O -1.63 -2.40 -1.13; Ge -2.64 -1.94 0.20; Ge 0.49 2.14 -2.51; O -0.87 0.88 3.11; Ge -2.24 -0.02 2.53; Ge 0.05 -0.82 -3.33; O -0.28 0.90 -3.46"}}}}, "charges_with_no_value": {"0": "In r²SCAN an electron lies in the film, away from the guest, in most or all of the cells."}, "run_times": ["the guest's starting places, by geometry alone, 2 runs: 10 to 13 s each on 4 vCPUs (AMD EPYC).", "relaxations with a learned potential, and not DFT, 8 runs (109 atoms): 6 to 27 s each on one shared H100.", "relaxations at each charge, in r²SCAN at the searches' cutoff, in our DFT code, 2 runs (109 atoms): 511 to 823 s each on 8 vCPUs (AMD EPYC).", "single points in r²SCAN, then r²SCAN+rVV10, then PBEsol, with the search for lower states, in our DFT code, 4 runs (108 to 109 atoms): 54 to 241 s each on 8 vCPUs (AMD EPYC, Intel Xeon).", "single points in HSE06, then DD-PBE0, with the search for lower states, in our DFT code, 2 runs (108 atoms): 15 s each on one H200.", "single points in HSE06, then DD-PBE0, with the search for lower states, in our DFT code, 2 runs (109 atoms): 274 to 341 s each on 16 vCPUs (Intel Xeon).", "relaxations of the film with the guest taken out, in r²SCAN at the searches' cutoff, in our DFT code, 2 runs (108 atoms): 66 to 74 s each on 4 vCPUs (AMD EPYC, Intel Xeon).", "the free atom in r²SCAN, in our DFT code (1 atoms): 29 s on 8 vCPUs (AMD EPYC).", "the free atom in r²SCAN+rVV10, in our DFT code (1 atoms): 35 s on 8 vCPUs (AMD EPYC).", "the free atom in PBEsol, in our DFT code (1 atoms): 17 s on 8 vCPUs (AMD EPYC).", "the free atom in HSE06, in our DFT code (1 atoms): 22 s on 8 vCPUs (AMD EPYC).", "the free atom in DD-PBE0, in our DFT code (1 atoms): 60 s on 8 vCPUs (AMD EPYC).", "the guest's own crystal, relaxed in r²SCAN, in our DFT code (1 atoms): 8 s on 8 vCPUs (AMD EPYC).", "the guest's own crystal, relaxed in r²SCAN+rVV10, in our DFT code (1 atoms): 10 s on 8 vCPUs (AMD EPYC).", "the guest's own crystal, relaxed in PBEsol, in our DFT code (1 atoms): 7 s on 8 vCPUs (AMD EPYC)."]}